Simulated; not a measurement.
{"material": "amorphous SiO₂/largely crystalline HfO₂ with an oxide layer of 75% La and 25% Ba", "family": "dipole layers between amorphous silica and largely crystalline hafnia", "design": {"dopant": "La", "codopant": "Ba", "share": 25}, "added_cations_1e14_per_cm2": {"Ba": 1.81, "La": 5.44}, "method": "Learned potentials made this structure. NEP89 quenched the two films, and PET-MAD relaxed them, and then, with every mass set to 25 u, melted the middle of the stack at 5000 K, held it at 3200 K for 4.5 ps, cooled it to 1400 K in 9 ps and then to 100 K, and relaxed it. r²SCAN at 500 eV (PAW, Γ point, dipole correction) then relaxed it for up to 12 steps, towards 0.12 eV/Å. Atoms tagged 0 stayed where the potentials put them, and those tagged 2 moved as one body. The undoped stacks' and crystalline oxides' values were calculated beforehand in the DFT code, with the same PAW files. A threshold shift is the vacuum step of a blank, which is the same stack with a layer of HfO₂, less this stack's.", "check_against_measurements": "This method missed its check: for six elements, differences between mean shifts were 0.32 V off, where 0.25 was allowed and predicting no change gives 0.44. That supports a large change's direction, and not its size. The other quantities are unchecked. No measured shift was compared for Ba.", "limits": "There is no silicon channel, gate metal or fixed charge, and the layer was put at the interface by hand. The potentials have no explicit long-range electrostatics. PET-MAD's energies favour large dipoles more than r²SCAN's do, so it probably exaggerates differences between layers. The slab's free faces can set its gap. The melt's height is fixed by an assumed volume for each oxide, which the added thickness mostly repeats.", "note": "This is one small glass. Its step scatters from glass to glass by 0.6 to 1.2 V, depending on the layer, so only the mean of many is a prediction. A state's shares are as the DFT code divides it among the atoms, and another division would give other shares.", "zero_of_the_shifts": "The blank only adds HfO₂ to HfO₂, which should shift nothing, yet its vacuum step lies 0.26 ± 0.05 V from that of the stack with no layer, for an unknown cause. So the zero of these shifts is unsure by about that much, and those from the blank were mostly more negative than the measured ones.", "threshold_shift_of_all_cells_V": {"mean": -0.888, "standard_error": 0.074, "cells": 128, "mean_from_the_stack_with_no_layer": -0.624}, "r2SCAN": {"vacuum_step_hafnia_less_silica_eV": -2.204, "slab_gap_eV": 3.589, "highest_filled_state_shares": {"Si": 0.04, "O": 0.92, "Hf": 0.0, "La": 0.0, "Ba": 0.04}, "lowest_empty_state_shares": {"Si": 0.02, "O": 0.49, "Hf": 0.18, "La": 0.3, "Ba": 0.01}, "threshold_shift_V": 0.661, "largest_force_left_eV_per_angstrom": 0.956, "dopants": {"Ba": {"effective_coordination_number": 4.41, "oxygen_bond_angstrom": 2.656, "share_of_its_oxygens_on_Si": 0.64, "share_of_its_oxygens_on_Hf": 0.36}, "La": {"effective_coordination_number": 4.95, "oxygen_bond_angstrom": 2.388, "share_of_its_oxygens_on_Si": 0.61, "share_of_its_oxygens_on_Hf": 0.39}}, "Si_O_Si_bridges": 42, "oxygens_on_one_Si": 13, "O_O_bonds": 0}, "structure_from_the_learned_potentials": {"cell_angstrom": [10.5, 10.5, 30.0], "elements": "Si O Si Si Si O O O O Si O O Si O O O O O Si O O Si O O Si Si O Si O Si O O O O Si O O Si O Si O O O Si Si O Si Si Si O Si O O O Si O O O O O O O O Si O O O O O Si O O Hf O Hf O O O O O O Hf O O O Hf Hf O Hf O O Hf Hf Hf O O Hf O Hf O O Hf Hf Hf O Hf O O O Hf O O Hf Hf Hf O O O O O O Hf O O Hf O O O O O O O O O O Hf O O Hf Hf O O O O La O La La Ba O O La O O O Ba O O La O O La O", "tags": "0000100111000100000111001101100111011011100001101100001110011011110010002212121222122121222221112111211221222211221221211221112222211111121111111111111111111111111", "positions_angstrom": [[8.664, 9.329, 6.467], [10.185, 8.838, 6.406], [7.684, 6.596, 6.32], [7.259, 2.282, 8.746], [9.228, 9.415, 11.946], [2.057, 10.131, 6.388], [5.978, 1.662, 7.953], [6.307, 7.426, 14.624], [5.536, 9.832, 10.286], [1.738, 1.779, 9.124], [9.453, 3.037, 5.474], [3.985, 9.291, 7.864], [4.941, 5.082, 6.494], [10.103, 9.344, 10.546], [10.035, 4.465, 7.723], [1.264, 8.725, 8.452], [8.048, 9.364, 7.987], [1.68, 3.224, 8.52], [7.469, 8.053, 8.787], [4.733, 3.497, 10.532], [3.94, 7.755, 10.398], [5.014, 2.578, 11.892], [6.226, 5.941, 5.977], [8.746, 0.332, 5.857], [5.559, 4.621, 9.588], [7.196, 8.476, 15.47], [8.416, 2.32, 7.631], [0.413, 0.832, 13.623], [1.799, 1.972, 10.749], [5.539, 1.998, 6.407], [4.389, 0.881, 6.136], [9.725, 0.304, 12.705], [2.198, 9.964, 10.622], [7.676, 1.112, 9.776], [3.386, 0.126, 7.178], [0.368, 2.425, 13.735], [0.456, 4.971, 10.118], [2.026, 5.938, 6.341], [0.439, 0.162, 15.086], [6.724, 0.335, 10.834], [6.946, 3.776, 9.252], [6.88, 1.986, 5.484], [7.811, 8.13, 5.719], [4.512, 8.522, 9.165], [0.859, 4.606, 8.637], [9.61, 4.673, 14.291], [2.487, 0.768, 11.576], [1.22, 8.806, 6.831], [0.494, 3.905, 14.337], [5.993, 5.742, 10.655], [9.922, 4.499, 6.094], [8.8, 5.603, 5.698], [1.813, 5.718, 7.942], [5.887, 7.891, 8.646], [2.489, 4.851, 15.287], [7.056, 10.067, 15.156], [5.271, 3.346, 13.293], [4.932, 5.23, 8.097], [3.539, 5.602, 5.875], [0.536, 0.694, 8.919], [7.623, 9.833, 11.767], [0.9, 5.006, 5.577], [6.302, 1.599, 11.741], [0.862, 9.755, 9.643], [7.848, 7.794, 10.315], [1.873, 4.658, 13.755], [4.967, 3.49, 6.183], [1.839, 7.519, 6.088], [3.895, 1.374, 12.005], [8.409, 1.913, 6.06], [7.998, 6.759, 7.935], [3.024, 1.074, 8.421], [6.154, 5.23, 23.001], [7.266, 3.48, 22.71], [4.34, 10.467, 20.395], [9.987, 10.478, 22.513], [6.559, 1.895, 16.923], [7.596, 1.731, 24.524], [0.487, 3.524, 18.919], [4.788, 1.728, 24.476], [9.986, 3.473, 22.508], [3.49, 10.478, 24.099], [8.23, 3.506, 18.75], [2.018, 10.477, 22.707], [7.267, 10.482, 22.711], [1.753, 8.664, 18.935], [0.902, 1.727, 22.99], [5.818, 5.23, 20.84], [0.904, 8.728, 22.992], [2.346, 8.729, 24.522], [2.345, 1.73, 24.515], [8.742, 3.478, 24.097], [0.904, 5.226, 22.991], [9.598, 3.487, 20.384], [8.508, 1.732, 20.523], [8.2, 6.989, 18.803], [6.155, 8.732, 22.999], [8.533, 5.231, 20.572], [9.623, 6.97, 20.385], [2.97, 6.906, 18.71], [4.738, 10.48, 22.516], [4.361, 6.976, 20.447], [1.8, 5.172, 19.309], [8.741, 10.48, 24.099], [7.598, 5.229, 24.526], [1.774, 1.78, 19.271], [10.04, 1.729, 24.469], [4.788, 5.229, 24.475], [2.016, 6.978, 22.708], [6.152, 1.731, 23.0], [5.811, 1.723, 20.783], [6.453, 8.55, 17.036], [3.49, 6.977, 24.1], [3.488, 3.478, 24.099], [9.601, 0.019, 20.378], [9.985, 6.977, 22.509], [4.788, 8.727, 24.472], [3.283, 8.712, 20.494], [2.345, 5.228, 24.521], [2.341, 6.397, 15.747], [2.958, 3.471, 18.88], [8.744, 6.978, 24.1], [7.598, 8.734, 24.526], [0.569, 1.728, 20.88], [4.408, 3.468, 20.433], [3.267, 5.243, 20.701], [4.737, 6.978, 22.516], [10.04, 5.226, 24.465], [4.737, 3.478, 22.517], [2.017, 3.48, 22.704], [10.04, 8.723, 24.468], [0.262, 0.342, 18.737], [8.533, 8.745, 20.578], [5.637, 6.936, 18.906], [5.819, 8.726, 20.824], [7.0, 8.668, 19.15], [0.578, 5.214, 20.904], [7.266, 6.981, 22.716], [6.978, 1.845, 19.019], [6.992, 5.189, 19.075], [6.729, 5.268, 16.95], [8.133, 10.435, 18.729], [5.614, 10.472, 18.821], [0.578, 8.77, 20.625], [9.449, 10.232, 16.73], [0.901, 8.762, 17.081], [1.749, 8.562, 14.997], [6.198, 3.645, 15.37], [9.215, 5.783, 11.44], [1.836, 0.308, 13.011], [3.259, 1.703, 20.677], [5.931, 7.691, 11.678], [9.444, 8.09, 12.784], [3.72, 8.878, 15.876], [5.695, 3.518, 18.924], [9.538, 5.911, 16.641], [8.756, 8.181, 15.826], [0.441, 6.736, 18.86], [5.193, 0.063, 16.49], [4.0, 4.448, 15.706], [1.196, 3.956, 15.9], [4.717, 6.785, 16.636], [2.844, 0.028, 18.76]]}, "structure_after_r2SCAN": {"cell_angstrom": [10.5, 10.5, 30.0], "elements": "Si O Si Si Si O O O O Si O O Si O O O O O Si O O Si O O Si Si O Si O Si O O O O Si O O Si O Si O O O Si Si O Si Si Si O Si O O O Si O O O O O O O O Si O O O O O Si O O Hf O Hf O O O O O O Hf O O O Hf Hf O Hf O O Hf Hf Hf O O Hf O Hf O O Hf Hf Hf O Hf O O O Hf O O Hf Hf Hf O O O O O O Hf O O Hf O O O O O O O O O O Hf O O Hf Hf O O O O La O La La Ba O O La O O O Ba O O La O O La O", "tags": "0000100111000100000111001101100111011011100001101100001110011011110010002212121222122121222221112111211221222211221221211221112222211111121111111111111111111111111", "positions_angstrom": [[8.664, 9.329, 6.467], [10.185, 8.838, 6.406], [7.684, 6.596, 6.32], [7.259, 2.282, 8.746], [8.812, 9.086, 11.483], [2.057, 10.131, 6.388], [5.978, 1.662, 7.953], [4.97, 7.55, 14.037], [5.27, 9.806, 10.13], [1.682, 1.757, 9.06], [9.453, 3.037, 5.474], [3.985, 9.291, 7.864], [4.941, 5.082, 6.494], [9.844, 9.098, 10.185], [10.035, 4.465, 7.723], [1.264, 8.725, 8.452], [8.048, 9.364, 7.987], [1.68, 3.224, 8.52], [7.469, 8.053, 8.787], [4.512, 3.373, 10.229], [3.786, 7.664, 10.262], [4.631, 2.508, 11.639], [6.226, 5.941, 5.977], [8.746, 0.332, 5.857], [5.457, 4.564, 9.547], [5.541, 8.806, 14.862], [8.416, 2.32, 7.631], [-0.397, 0.995, 13.23], [1.551, 2.04, 10.656], [5.539, 1.998, 6.407], [4.389, 0.881, 6.136], [9.557, -0.017, 12.139], [1.747, 9.98, 10.874], [7.534, 1.084, 9.809], [3.386, 0.126, 7.178], [-0.966, 2.498, 13.103], [0.399, 5.04, 10.074], [2.026, 5.938, 6.341], [-0.715, 0.466, 14.713], [6.44, 0.299, 10.75], [6.929, 3.766, 9.288], [6.88, 1.986, 5.484], [7.811, 8.13, 5.719], [4.512, 8.522, 9.165], [0.859, 4.606, 8.637], [8.006, 4.372, 14.259], [2.029, 0.89, 11.661], [1.22, 8.806, 6.831], [-1.008, 3.824, 14.042], [5.886, 5.634, 10.665], [9.922, 4.499, 6.094], [8.8, 5.603, 5.698], [1.813, 5.718, 7.942], [5.887, 7.891, 8.646], [0.997, 4.904, 14.792], [5.083, 10.222, 14.325], [4.667, 3.485, 12.886], [4.932, 5.23, 8.097], [3.539, 5.602, 5.875], [0.49, 0.659, 8.833], [7.255, 9.762, 11.714], [0.9, 5.006, 5.577], [5.957, 1.57, 11.613], [0.699, 9.717, 9.602], [7.817, 7.878, 10.366], [0.124, 4.862, 13.356], [4.967, 3.49, 6.183], [1.839, 7.519, 6.088], [3.568, 1.275, 11.918], [8.409, 1.913, 6.06], [7.998, 6.759, 7.935], [3.024, 1.074, 8.421], [4.354, 5.444, 22.338], [5.466, 3.694, 22.047], [2.603, 10.682, 19.715], [8.187, 10.692, 21.85], [5.141, 1.888, 16.324], [5.797, 1.945, 23.861], [-1.218, 3.725, 18.25], [2.988, 1.942, 23.813], [8.186, 3.687, 21.846], [1.69, 10.691, 23.436], [6.528, 3.705, 18.109], [0.218, 10.691, 22.044], [5.468, 10.696, 22.048], [0.026, 8.864, 18.311], [-0.898, 1.941, 22.327], [4.069, 5.419, 20.175], [-0.896, 8.941, 22.329], [0.546, 8.942, 23.859], [0.545, 1.944, 23.853], [6.942, 3.692, 23.434], [-0.896, 5.44, 22.328], [7.886, 3.688, 19.707], [6.777, 1.926, 19.876], [6.509, 7.227, 18.177], [4.355, 8.946, 22.336], [6.812, 5.44, 19.935], [7.888, 7.192, 19.738], [1.253, 7.148, 18.099], [2.938, 10.694, 21.854], [2.617, 7.205, 19.771], [0.087, 5.386, 18.638], [6.941, 10.694, 23.436], [5.799, 5.443, 23.864], [0.071, 2.005, 18.607], [8.24, 1.942, 23.806], [2.988, 5.443, 23.812], [0.216, 7.191, 22.046], [4.352, 1.945, 22.337], [4.053, 1.941, 20.132], [4.832, 8.806, 16.384], [1.691, 7.191, 23.438], [1.688, 3.691, 23.437], [7.871, 0.214, 19.721], [8.185, 7.19, 21.846], [2.988, 8.941, 23.809], [1.529, 8.938, 19.872], [0.545, 5.441, 23.858], [0.742, 6.384, 15.402], [1.268, 3.692, 18.205], [6.944, 7.192, 23.437], [5.798, 8.948, 23.863], [-1.172, 1.951, 20.213], [2.7, 3.681, 19.74], [1.535, 5.451, 20.034], [2.937, 7.192, 21.853], [8.24, 5.44, 23.803], [2.937, 3.692, 21.854], [0.217, 3.693, 22.041], [8.24, 8.937, 23.805], [-1.42, 0.56, 18.1], [6.776, 8.959, 19.971], [3.94, 7.153, 18.259], [4.059, 8.95, 20.159], [5.291, 8.907, 18.496], [-1.16, 5.405, 20.237], [5.466, 7.195, 22.053], [5.284, 1.998, 18.387], [5.317, 5.403, 18.465], [5.201, 5.606, 16.395], [6.489, 10.604, 18.08], [3.909, 10.694, 18.161], [-1.18, 8.986, 19.987], [7.921, 10.671, 16.079], [-0.873, 8.91, 16.496], [0.07, 8.56, 14.433], [5.002, 3.796, 15.052], [8.809, 5.302, 10.975], [1.28, 0.923, 13.11], [1.521, 1.928, 20.009], [5.574, 7.598, 11.707], [9.118, 7.969, 12.591], [2.189, 8.944, 15.207], [4.008, 3.705, 18.196], [7.881, 6.436, 15.978], [7.137, 8.727, 15.09], [-1.272, 6.949, 18.239], [3.376, 0.299, 15.727], [2.58, 4.636, 14.949], [-0.058, 3.751, 15.427], [3.143, 6.945, 15.981], [1.139, 0.229, 18.093]]}, "run_times": ["melt and quench of 2 cells with the learned potential PET-MAD, 64 runs (163 atoms): 2,052 to 6,384 s each on 4 vCPUs (AMD EPYC, Intel Xeon).", "r²SCAN relaxation, 128 runs (163 atoms): 150 to 1,364 s each on 16 vCPUs (AMD EPYC, Intel Xeon).", "HSE06 single point, 4 runs (163 atoms): 572 to 714 s each on 16 vCPUs (AMD EPYC)."]}